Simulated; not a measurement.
{"formula": "Nb2CP", "space_group": "P6_3/mmc", "property": "surface energy and work function", "of": {"face": "(1 0 -1 1)", "terminations": ["Nb, with C at 1.20 Å beneath it as cut", "P, with Nb at 0.51 Å and C at 1.16 Å beneath it as cut"]}, "method": {"name": "r²SCAN on a slab", "program": "dft", "known_error": "In our r²SCAN tests, work functions were 0.2 eV too low on average and up to 0.7 (37 faces of 16 crystals), and five elements' mean surface energies within 21% of measurement; compounds' are untested."}, "notes": ["The surface stress is rough: in our test on one face of a metal, it went from 0.8 to 1.9 N/m with the mesh and the thickness.", "The cut isn't flat, but goes round some atoms.", "The cut breaks 33.1 Nb–Nb (2.99 to 3.47 Å), 12.7 Nb–P (2.58 Å) and 10.2 Nb–C (2.23 Å) bonds per nm², for the two new faces together.", "The slab's two sides differ, so its energy and stress are their means, and any pair of numbers is in the order of the terminations.", "The slab is bare and stoichiometric. A learned potential (PET-OMat) chose its cut and starting positions, from which r²SCAN relaxed it, with its middle held. A reconstruction may have been missed, and no other thickness was tried."], "values": {"mean_surface_energy_J_per_m2": 2.12, "work_function_eV": [3.41, 4.35], "mean_tensile_surface_stress_averaged_over_directions_N_per_m": 2.3, "outer_atoms_move_out_from_slab_middle_A": [{"Nb": -0.29}, {"P": 0.05}]}, "structure": {"cell": {"a": 3.305, "c": 11.549}, "sites": [["Nb", "4f", "1/3", "2/3", 0.5996], ["C", "2a", 0, 0, 0], ["P", "2c", "1/3", "2/3", 0.25]], "relaxed_in": "r²SCAN", "starting_structure": "a calculated one from the Materials Project", "slab": {"atoms": 32, "thickness_A": 11.1, "surface_cell": {"a": 3.31, "b": 12.01, "gamma": 82.1}}}, "ground_state": {"method": "r²SCAN", "program": "dft", "energy_above_hull_meV_per_atom": 11, "magnetic_order": "none"}, "run_times": {"this_property": ["The learned potential PET-OMat, first guess at the structure, which DFT may not use (8 atoms): 9 s on 4 vCPUs (AMD EPYC).", "The learned potential PET-OMat, screening and relaxations of candidate slabs, 3 runs (at most 112 atoms): from 16 s (1 face) to 2.8 min (13 faces) on 16 vCPUs, summing to 4.3 min.", "r²SCAN relaxation in a fixed cell, 3 runs (cell with vacuum): from 16 s (16 atoms, 77 k-points, 5 steps) to 76 s (32 atoms, 33 k-points, 6 steps) on 16 vCPUs (AMD EPYC), summing to 2.0 min.", "r²SCAN single point, 4 runs: from 16 s (16 atoms, 1,020 k-points) to 92 s (32 atoms, 85 k-points, cell with vacuum) on 16 vCPUs (AMD EPYC), summing to 2.7 min.", "r²SCAN single point, 2 runs (8 atoms): 58 s (1,955 k-points) and 86 s (2,040 k-points) on 4 vCPUs (AMD EPYC).", "Together these used 2.6 vCPU-hours.", "These runs were for 3 cuts of its faces together."]}}